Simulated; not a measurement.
{"formula": "CsNa2NbO4", "space_group": "I-42m", "property": "band gap", "method": {"name": "HSE06, without phonons or spin–orbit coupling, but for the values that name the coupling", "program": "dft"}, "notes": ["Coordinates of k are in the reciprocal axes of the conventional cell."], "values": {"band_gap_eV": 5.46, "gap_type": "indirect, but nearly direct", "valence_top_at": "zone-boundary point k = (0.5, 0.5, 0)", "conduction_bottom_at": "Γ", "least_direct_gap_eV": 5.47, "least_direct_gap_at": "Γ", "band_gap_with_spin_orbit_eV": 5.43}, "structure": {"cell": {"a": 6.006, "c": 7.944}, "sites": [["Cs", "2a", 0, 0, 0], ["Na", "4d", 0, 0.5, 0.25], ["Nb", "2b", 0, 0, 0.5], ["O", "8i", 0.1768, 0.1768, 0.3624]], "relaxed_in": "r²SCAN", "starting_structure": "a calculated one from the Alexandria database"}, "ground_state": {"method": "r²SCAN", "program": "dft", "energy_above_hull_meV_per_atom": 44, "band_gap_eV": 4.52, "magnetic_order": "none"}, "notes_on_the_results": {"notes": ["The gap with spin–orbit coupling is HSE06's, less the 0.03 eV that the coupling takes from the gap in r²SCAN on this structure."], "on_the_method": {"known_error": "In our tests on 35 oxides of early transition metals to which it gave over 4 eV, HSE06's gap was always wider than the measured one, mostly an edge of absorption, by 1.0 eV on average."}}, "run_times": {"this_property": ["HSE06 single point with band energies (8 atoms, 45 k-points, bands at 4 k-points): 14 s on 16 vCPUs (Intel Xeon).", "r²SCAN+SOC single point with band energies (8 atoms, 75 k-points, with a search for the band edges over many further k-points): 21 s on 16 vCPUs (Intel Xeon).", "Together these used 9.3 vCPU-minutes.", "Of these, the runs added for a study of the band edges with spin–orbit coupling (methods run: r²SCAN+SOC) used 5.6 vCPU-minutes.", "A calculation may also rest on runs that weren't added for it."]}}